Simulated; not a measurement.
{"formula": "Sr2NiPt", "space_group": "R3m", "property": "electric field gradients and quadrupole couplings", "method": {"name": "r²SCAN+rVV10", "program": "our DFT code", "known_error": "These runs use our DFT code's usual PAW data, as the ground state did."}, "notes": ["The gradients are for atoms at rest. Vzz is the tensor's principal value of largest size. A coupling is the size of eQVzz/h, for the isotope's tabulated quadrupole moment Q (Stone, IAEA, INDC(NDS)-0833, 2021). A site's number counts its element's sites in the structure's order.", "Spin–orbit coupling is left out, which can move the gradients at and beside Pt. In our tests it moved some heavy elements' by next to nothing, and Bi's in Bi₂Se₃ by over half.", "We haven't compared a gradient at Pt with measurement, so the known error doesn't cover it.", "The gradients are those of the magnetic state, whose order, uneven filling of the orbitals or slight distortion can give a site a gradient or an asymmetry that the structure's symmetry forbids. Where it makes a site's atoms differ, the largest is given. An NQR line leaves out the hyperfine field of that order, which would split it."], "caution": "Some of these results are doubtful; see the notes after them.", "structure": {"cell": {"a": 4.217, "c": 23.62}, "sites": [["Sr", "3a", 0, 0, 0], ["Sr", "3a", 0, 0, 0.1687], ["Ni", "3a", 0, 0, 0.4175], ["Pt", "3a", 0, 0, 0.7511]], "relaxed_in": "r²SCAN+rVV10", "starting_structure": "a calculated one from the Alexandria database"}, "values": {"sites": {"Sr1": {"Vzz_1e21_V_per_m2": -2.91, "asymmetry": 0.0, "isotope": "87Sr", "quadrupole_coupling_size_MHz": 21.5, "highest_NQR_line_MHz": 3.58}, "Sr2": {"Vzz_1e21_V_per_m2": -2.93, "asymmetry": 0.0, "isotope": "87Sr", "quadrupole_coupling_size_MHz": 21.6, "highest_NQR_line_MHz": 3.6}, "Ni": {"Vzz_1e21_V_per_m2": -4.1, "asymmetry": 0.0, "isotope": "61Ni", "quadrupole_coupling_size_MHz": 16.1, "highest_NQR_line_MHz": 8.03}, "Pt": {"Vzz_1e21_V_per_m2": 8.62, "asymmetry": 0.0, "Vzz_axis": "along c"}}}, "ground_state": {"method": "r²SCAN+rVV10", "program": "our DFT code", "energy_above_hull_meV_per_atom": 56, "magnetic_order": "antiferromagnetic", "kind_of_order_is_decided_in_this_method": false}, "notes_on_the_results": {"notes": ["By Löwdin's projections in our DFT code, Pt's d orbitals hold 9.11 electrons, and dxy + dx²−y² − (dxz + dyz)/2 − dz² is −0.16, with z along the axis of Vzz. These counts move charge from anions to cations, so they compare only between sites with like neighbours, and to about 0.03 electron. A positive imbalance makes Vzz more positive, but uneven p orbitals, which aren't counted, often outweigh it.", "The gradient at Pt is what is left of large parts that cancel.", "The gradient at Ni is less sure than the known error says. In our repeats of gradients over 0.3 × 10²¹ V/m² that passed our other checks, our DFT code's and VASP's sizes differed by over a quarter at 17 of 48 sites of Ni, against 4% of the sites of most other elements.", "At Sr1, Sr2 and Ni, a coarser mesh of k-points may change the gradient by up to a quarter, or by 0.04 × 10²¹ V/m² where it is small.", "The remaining notes are on the crystal's structure and ground state.", "The magnetic order is undecided, since the lowest states are too close to rank with confidence. DFT often gives a metal weak moments that the real one lacks, so this one's may not be real."]}, "run_times": {"this_property": ["Our DFT code, r²SCAN+rVV10 single point with electric field gradients (8 atoms, 2,000 k-points, spin-polarised): 2.4 min on 16 vCPUs (Intel Xeon).", "Our DFT code, r²SCAN+rVV10 single point with electric field gradients on a coarser k-mesh as a check (8 atoms, 968 k-points, spin-polarised): 4.5 min on 4 vCPUs (Intel Xeon).", "Our DFT code, r²SCAN+rVV10 single point (8 atoms, 1,024 k-points, spin-polarised): 95 s on 16 vCPUs (AMD EPYC).", "Together these used 81 vCPU-minutes."]}}